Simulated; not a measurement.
{"formula": "Y3Fe6CoNi2", "space_group": "R-3m", "property": "electric field gradients and quadrupole couplings", "method": {"name": "r²SCAN", "program": "our DFT code", "known_error": "In our tests on 74 crystals, none a known magnet or with a U, 83 quadrupole couplings lay typically 10% from the measured ones, but small ones can be far off, and in four salts with nearly degenerate d orbitals Fe's Mössbauer splittings were mostly 1.6 to 3 times too large."}, "notes": ["The gradients are for atoms at rest. Vzz is the tensor's principal value of largest size. A coupling is the size of eQVzz/h, for the isotope's tabulated quadrupole moment Q (Stone, IAEA, INDC(NDS)-0833, 2021). A site's number counts its element's sites in the structure's order.", "The gradient at Ni is less sure than the known error says. In our repeats of gradients over 0.3 × 10²¹ V/m² that passed our other checks, our DFT code's and VASP's sizes differed by over a quarter at 17 of 48 sites of Ni and 12 of 44 of Ir, against 4% of all others.", "The gradients are those of the magnetic state, whose order, uneven filling of the orbitals or slight distortion can give a site a gradient or an asymmetry that the structure's symmetry forbids. Where it makes a site's atoms differ, the largest is given. An NQR line leaves out the hyperfine field of that order, which would split it.", "The remaining notes are on the crystal's structure and ground state.", "r²SCAN puts the magnetic metals Cr, Fe and Co too low in energy beside many of their compounds, so one that has been made can seem unstable, most of all where that element is among its competing phases.", "r²SCAN can give a metal moments that are too large, or that the real one lacks, and can choose the wrong order."], "caution": "Some of these results are doubtful; see the notes after them.", "structure": {"cell": {"a": 5.097, "c": 24.629}, "sites": [["Y", "3a", 0, 0, 0], ["Y", "6c", 0, 0, 0.1421], ["Fe", "18h", 0.1657, 0.8343, 0.4152], ["Co", "3b", 0, 0, 0.5], ["Ni", "6c", 0, 0, 0.3318]], "relaxed_in": "r²SCAN", "starting_structure": "a calculated one from the Open Quantum Materials Database"}, "values": {"sites": {"Y1": {"Vzz_1e21_V_per_m2": 5.68, "asymmetry": 0.0}, "Y2": {"Vzz_1e21_V_per_m2": -1.74, "asymmetry": 0.0}, "Fe": {"Vzz_1e21_V_per_m2": -5.98, "asymmetry": 0.24}, "Co": {"Vzz_1e21_V_per_m2": -3.38, "asymmetry": 0.0, "Vzz_axis": "along c", "isotope": "59Co", "quadrupole_coupling_size_MHz": 34.4, "highest_NQR_line_MHz": 7.36}, "Ni": {"Vzz_1e21_V_per_m2": -0.85, "asymmetry": 0.0, "isotope": "61Ni", "quadrupole_coupling_size_MHz": 3.33, "highest_NQR_line_MHz": 1.66}}}, "ground_state": {"method": "r²SCAN", "program": "our DFT code", "energy_above_hull_meV_per_atom": 91, "magnetic_order": "ferromagnetic"}, "notes_on_the_results": {"notes": ["By Löwdin's projections, Co's d orbitals hold 7.80 electrons, and dxy + dx²−y² − (dxz + dyz)/2 − dz² is +0.06, with z along the axis of Vzz. These counts move charge from anions to cations, so they compare only between sites with like neighbours, and to about 0.03 electron. A positive imbalance makes Vzz more positive, but uneven p orbitals, which aren't counted, often outweigh it.", "At Y1, Y2, Fe and Ni, a coarser mesh of k-points may change the gradient by up to a quarter, or by 0.04 × 10²¹ V/m² where it is small."]}, "run_times": {"this_property": ["Our DFT code, r²SCAN single point with electric field gradients, 2 runs (12 atoms, spin-polarised): 30 s (500 k-points) and 78 s (1,323 k-points) on 16 vCPUs (Intel Xeon).", "Our DFT code, r²SCAN single point (12 atoms, 512 k-points, spin-polarised): 70 s on 16 vCPUs (Intel Xeon).", "Together these used 47 vCPU-minutes."]}}